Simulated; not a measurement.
{"formula": "LuAlSi", "space_group": "Cmcm", "property": "relaxed structure and formation energy", "method": {"name": "r²SCAN", "program": "dft", "known_error": "On alloys and other crystals with few anions or none in our tests, it missed measured formation enthalpies by 0.05 eV per atom and volumes by 1.5% on average. Its competing phases and elements may have used one too. Put on one zero, their energies agreed within 0.13 meV per atom in nine of ten, but about one magnetic run in fifty ended in another state."}, "notes": ["A learned potential took the relaxation's first steps, and DFT finished it. No distortion of lower symmetry was looked for, except any that an order of spins or orbitals brings, so the crystal may be unstable against one.", "The hull is built from a list of measured and predicted phases of these elements, in the same method. Most of those were relaxed by a learned potential and then loosely by DFT, which in a few left the potential's cell as it was.", "The states at the Fermi level are averaged over about 0.1 eV.", "The formation energy is relative to hcp Lu (ferromagnetic in r²SCAN, unlike the real metal; the moments lower it by about 25 meV per atom), fcc Al and diamond Si."], "structure": {"cell": {"a": 3.941, "b": 9.996, "c": 5.586}, "sites": [["Lu", "4c", 0, 0.305, 0.25], ["Al", "4a", 0, 0, 0], ["Si", "4c", 0, 0.6019, 0.25]], "relaxed_in": "r²SCAN", "before_relaxation": {"source": "a calculated one from the Materials Project", "space_group": "Cmcm", "cell": {"a": 3.945, "b": 10.028, "c": 5.586}, "sites": [["Lu", "4c", 0, 0.3046, 0.25], ["Al", "4a", 0, 0, 0], ["Si", "4c", 0, 0.6012, 0.25]]}}, "values": {"formation_energy_eV_per_atom": -0.626, "energy_above_hull_meV_per_atom": 0, "cohesive_energy_eV_per_atom": 4.82, "band_gap_eV": 0.0, "states_at_fermi_level_per_eV_per_atom": 0.26, "unenhanced_sommerfeld_coefficient_mJ_per_K2_per_mol_of_atoms": 0.62, "density_g_per_cm3": 6.94, "volume_Å3_per_atom": 18.34, "magnetic_order": "none", "dimensions_of_bonding": 3, "is_polar": false, "nearest_neighbours_Å": {"Al–Si": 2.62, "Lu–Si": 2.83}, "neighbours": {"Lu": "5 Si (2 at 2.83, 2 at 2.94 and 1 at 2.97 Å), 6 Al (4 at 3.10 and 2 at 3.35 Å) and 4 Lu at 3.59 Å", "Al": "4 Si at 2.62 Å, 2 Al at 2.79 Å and 6 Lu (4 at 3.10 and 2 at 3.35 Å)", "Si": "4 Al at 2.62 Å and 5 Lu (2 at 2.83, 2 at 2.94 and 1 at 2.97 Å)"}, "shortest_distances_of_other_pairs_Å": {"Si–Si": 3.46}, "lowest_mixture_of_other_formulas": [{"formula": "Lu2Al3Si2", "space_group": "C2/m", "share_of_atoms": 0.583, "formation_energy_eV_per_atom": -0.539, "structure_is_by_analogy": true}, {"formula": "Lu2AlSi2", "space_group": "Immm", "share_of_atoms": 0.417, "formation_energy_eV_per_atom": -0.732, "structure_is_from": "the Materials Project"}], "energy_above_that_mixture_meV_per_atom": -7}, "notes_on_the_results": {"notes": ["Learned potentials relaxed some other structures of this formula and put them higher, and DFT didn't calculate them. The nearest is in space group I4_1md, and is estimated to lie about 90 meV per atom higher.", "The relaxed crystal is itself among the listed phases, one from the Materials Project, and the Materials Project or the COD lists a sample in its space group.", "No lower state came from starting with parallel spins.", "Its electrons could fill whole bands, but these overlap the next by at least 1.59 eV."]}, "run_times": {"relaxation_and_ground_state": ["r²SCAN single point, 5 runs (6 atoms): from 7 s (300 k-points, light settings) to 14 s (800 k-points) on 4 vCPUs (AMD EPYC), summing to 53 s.", "r²SCAN relaxation (6 atoms, 384 k-points, 6 steps): 16 s on 4 vCPUs (AMD EPYC).", "r²SCAN relaxation (6 atoms, 800 k-points, 4 steps): 11 s on 16 vCPUs (AMD EPYC).", "r²SCAN single point with band energies (6 atoms, 384 k-points, bands at 333 k-points): 9 s on 16 vCPUs (AMD EPYC).", "Together these used 9.9 vCPU-minutes."]}}